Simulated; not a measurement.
{"formula": "Sr2ZnMoO6", "space_group": "Fm-3m", "property": "quasiparticle band gap", "method": {"name": "G₀W₀ from r²SCAN with the DFT code's correction for the incomplete basis and the self-energy's off-diagonal terms, without phonons or spin–orbit coupling, but for the values that name the coupling", "program": "The DFT code, with the basis correction and the off-diagonal terms from", "known_error": "In our tests on 8 compounds of Zn, G₀W₀ from r²SCAN with the basis correction and the self-energy's diagonal alone missed 4 measured band gaps by 0.3 eV on average (by 11% in the median) and by 0.6 at worst, and was too wide in 3 and too narrow in 1. It lay from 0.13 eV below to 1.20 eV above the 4 measured optical gaps, which excitons can lower, and differed from them by 18% in the median. Spin–orbit coupling was included in those tests. This record also has the off-diagonal terms, which usually narrow the gaps of Zn's oxides. With them and with spin–orbit coupling, in 3 compounds of Zn, G₀W₀ from r²SCAN missed 3 measured band gaps by 0.2 eV on average (by 9% in the median) and by 0.3 at worst, and was too wide in 2 and too narrow in 1."}, "notes": ["For the gap with spin–orbit coupling, each band edge is moved as the coupling moves it in r²SCAN.", "Excitons absorb light below this gap: by some tens of meV in a covalent semiconductor, by up to several tenths of an eV in an oxide, and by 1 to 4 eV where molecular ions or separate groups, such as NO₂⁻ or VO₄³⁻, hold them.", "The remaining notes are on the crystal's structure and ground state.", "A real form can lie above another if it is made at high pressure or temperature. DFT can also misrank two forms, as r²SCAN puts rutile above anatase, and hcp Co above bcc."], "structure": {"cell": {"a": 7.927}, "sites": [["Sr", "8c", 0.25, 0.25, 0.25], ["Zn", "4a", 0, 0, 0], ["Mo", "4b", 0.5, 0.5, 0.5], ["O", "24e", 0.2594, 0, 0]], "relaxed_in": "r²SCAN", "starting_structure": "a calculated one from the Materials Project"}, "values": {"band_gap_eV": 3.81, "gap_type": "indirect", "valence_top_at": "Γ", "conduction_bottom_at": "X", "least_direct_gap_eV": 3.89, "least_direct_gap_at": "X", "numerical_error_eV": 0.25, "quasiparticle_weight_at_valence_top": 0.74, "quasiparticle_weight_at_conduction_bottom": 0.78, "gap_between_the_same_states_in_r²SCAN_eV": 2.63, "gap_between_the_same_states_with_bare_exchange_eV": 12.8, "band_gap_with_spin_orbit_eV": 3.81, "gap_type_with_spin_orbit": "indirect, but nearly direct", "least_direct_gap_with_spin_orbit_eV": 3.83}, "measured": ["Measured on Sr2ZnMoO6 (I4/m): band gap 2.7 eV (powder, diffuse reflectance)."], "ground_state": {"method": "r²SCAN", "program": "dft", "energy_above_hull_meV_per_atom": 13, "band_gap_eV": 2.38, "magnetic_order": "none"}, "notes_on_the_results": {"notes": ["In r²SCAN the valence-band top lies elsewhere, at L. G₀W₀ puts the band there 0.13 eV below its own top.", "On 64 k-points, with the screening and the empty bands cut off at 100 eV, G₀W₀'s gap is an unconverged 3.77 eV between the two states that form the edges with the basis correction, but before the bands mix. Extrapolating the mesh, from 16 and 64 points, changes that by 0.00 eV. The DFT code's own correction for the incomplete basis, taken from two further runs on that finer mesh, one without it and one with it and with the program's own choice of bands and screening cutoff, changes it by 0.00 eV. The self-energy's off-diagonal terms, which let the bands mix, are from one more run on that mesh, and change the gap by +0.04 eV. The numerical error is about ±0.25 eV, mostly from the basis. The basis's share of that error isn't measured for this crystal, but is taken as 40% of the correction, and at least 0.25 eV. That of the mixing isn't estimated, and is left out.", "Where r²SCAN mixes Zn's filled 3d levels into the valence top, the off-diagonal terms can undo part of that and raise the top, though no second code has checked by how much.", "The weights Z, the gaps between the same states and any remark on the bands' order are for the states before they mix.", "The compact d levels of Zn converge very slowly with the basis in GW, so where they form a band edge, the gap rests on the DFT code's correction for that basis, and may be off by a few tenths of an eV. Its accuracy isn't established for Zn, where the error may be larger.", "The quasiparticle equation is linearised, but for the off-diagonal terms' effect, which is the difference between its roots with and without them. The weights Z are from the runs without the basis correction.", "The DFT code gives the quasiparticle levels and their correction for the basis, and our own scripts extrapolate them in k-points and interpolate them onto a denser mesh of k-points.", "The remaining notes are on the crystal's structure and ground state.", "Another structure of this formula, a measured one (COD 1563082) in space group I4/m, lies 11 meV per atom below the crystal."]}, "run_times": {"this_property": ["G₀W₀@r²SCAN quasiparticle energies with their ground state, 2 runs (10 atoms, 324 bands, 100 eV screening cutoff): 9 s (16 k-points) and 19 s (4×4×4 k-mesh) on 4 vCPUs (Intel Xeon).", "r²SCAN single point with band energies (10 atoms, 4×4×4 k-mesh, bands at 3 k-points): 7 s on 4 vCPUs (AMD EPYC).", "G₀W₀@r²SCAN quasiparticle energies without the basis correction, with their ground state (10 atoms, 4×4×4 k-mesh, 324 bands, 100 eV screening cutoff): 2.0 min on 4 vCPUs (Intel Xeon).", "G₀W₀@r²SCAN quasiparticle energies with the basis correction, with their ground state (10 atoms, 4×4×4 k-mesh, 227 bands, 100 eV screening cutoff): 2.2 min on 4 vCPUs (Intel Xeon).", "G₀W₀@r²SCAN quasiparticle energies with the basis correction and off-diagonal terms, with their ground state (10 atoms, 4×4×4 k-mesh, 227 bands, 100 eV screening cutoff): 35 s on 4 vCPUs (Intel Xeon).", "r²SCAN+SOC single point with band energies (10 atoms, 4×4×4 k-mesh, with a search for the band edges over many further k-points): 6 s on 16 vCPUs (Intel Xeon).", "Together these used 23 vCPU-minutes."]}}